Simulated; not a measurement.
{"material": "bilayer VSiTe₃", "family": "van der Waals bilayers", "design": {"layer": "VSiTe3"}, "joint": "bilayer VSiTe₃", "method": "Two layers in vacuum, at 0 K, with their atoms and lattice relaxed in r²SCAN+rVV10 (PAW, 500 eV, and 700 eV for the lattice). They are also pressed up to 1.2 Å closer and relaxed again, and the lower minimum is kept. Stiffnesses are those between the layers' centres of mass, with each plane of atoms free to move as a whole, and that for shear is the mean of two directions. The parted layers keep the joint's lattice. Where a crystal has two unlike gaps that alternate, only one is calculated. Band gaps are found on a k-mesh, where any spin–orbit shift is r²SCAN's, and any shift to HSE06 is interpolated from a mesh that may be coarser. Energies and forces have no spin–orbit coupling or dipole correction. No other stacking, magnetic order or charge-density wave is sought.", "check_against_measurements": {"summary": "Against the shear modes of few-layer graphene, hBN and 18 stacks of chalcogenides, measured by Raman scattering or pump and probe, the mean shear stiffness was 38% off in a change between two of them, and it met the check's bar only without Bi₂Te₃ (Zhao et al., 2014), which had been set aside beforehand. It was too low in every case, and by 26 to 62% in the tellurides, among them MnBi₂Te₄ (Bartram et al., 2022), the only magnet or ternary, and one crystal's softer direction was threefold off (Froehlicher et al., 2017). Against breathing modes the normal stiffness was too low in 17 of 20 crystals, and most of its error is from Bi₂Te₃ and MnBi₂Te₄, whose measurements others contradict. The gap was 0.15 Å wider on average than 26 bulk crystals' (Crystallography Open Database), or 0.08 Å without the four whose outermost atoms are pnictogens. The work of separation missed its bar, and at 0.19 J/m² off in a change did no better than predicting none.", "properties": {"shear stiffness": {"bar": "met", "least_change_taken_as_resolved": "40%"}, "normal stiffness": {"bar": "missed, with an error in a change of 76% on all 20 crystals, against a bar of 28%, and 104% for predicting no change", "least_change_taken_as_resolved": "80%"}, "gap between the layers": {"bar": "missed, with an error in a change of 0.33 Å, against a bar of 0.15, and 0.64 for predicting no change", "least_change_taken_as_resolved": "0.35 Å"}}, "failed": {"work of separation": "an error in a change of 0.19 J/m², against a bar of 0.10 and 0.19 for predicting no change"}}, "start": "The layers began as they lie in a library's structure of the crystal, which a learned potential had relaxed. The library doesn't list that structure as measured. Their gap began at 3.75 Å. Once relaxed, they were pressed 1.2 Å closer and relaxed again, which led to the same energy, within 0.002 J/m².", "spins": "The spins began parallel. The cell's moment is 8.00 μB.", "k_mesh": [9, 9], "values": {"normal_stiffness_GPa_per_nm": 45.8, "breathing_mode_per_cm": 26.1, "breathing_mode_share_of_rigid_motion": 1.0, "shear_stiffness_GPa_per_nm": 15.3, "shear_modes_per_cm": [15.1, 15.1], "gap_between_outermost_nuclei_angstrom": 3.415, "nearest_atoms": "Te–Te", "nearest_distance_angstrom": 4.07, "work_of_separation_J_per_m2": 0.297, "rigid_pull_angstrom_and_J_per_m2": [[-0.361, 0.0444], [-0.181, 0.0095], [-0.001, 0.0], [0.179, 0.0067], [0.359, 0.0231], [0.539, 0.0445], [0.719, 0.0681], [0.899, 0.0918], [1.079, 0.1144]], "one_layer_as_it_lies_in_the_joint": {"method": "HSE06 without spin–orbit coupling", "band_gap_eV": 1.14}, "bilayer": {"method": "HSE06 without spin–orbit coupling", "band_gap_eV": 1.06}}, "structure_before_relaxing": {"lattice_angstrom": [[6.8475, 0.0, 0.0], [-3.4237, 5.9301, 0.0], [0.0, 0.0, 25.92]], "symbols": ["V", "V", "Te", "Te", "Te", "Te", "Te", "Te", "Si", "Si", "V", "V", "Te", "Te", "Te", "Te", "Te", "Te", "Si", "Si"], "positions_angstrom": [[0.0, 0.0, 9.327], [0.0, 3.953, 9.309], [-0.959, 1.973, 7.55], [-1.236, 5.775, 7.55], [0.959, 1.981, 11.086], [1.229, 5.77, 11.086], [-2.188, 4.109, 11.086], [2.195, 4.113, 7.55], [3.424, 1.977, 8.172], [3.424, 1.977, 10.465], [3.424, 1.977, 16.611], [0.0, 0.0, 16.593], [2.464, 3.949, 14.834], [5.612, 1.821, 14.834], [4.383, 3.957, 18.37], [1.229, 1.817, 18.37], [4.659, 0.156, 18.37], [2.195, 0.16, 14.834], [0.0, 3.953, 15.455], [0.0, 3.953, 17.748]], "layer": [0, 0, 0, 0, 0, 0, 0, 0, 0, 0, 1, 1, 1, 1, 1, 1, 1, 1, 1, 1]}, "structure": {"lattice_angstrom": [[6.8582, 0.0, 0.0], [-3.4291, 5.9394, 0.0], [0.0, 0.0, 25.92]], "symbols": ["V", "V", "Te", "Te", "Te", "Te", "Te", "Te", "Si", "Si", "V", "V", "Te", "Te", "Te", "Te", "Te", "Te", "Si", "Si"], "positions_angstrom": [[0.0, 0.0, 9.535], [0.0, 3.96, 9.52], [-0.985, 1.976, 7.789], [-1.225, 5.804, 7.789], [0.985, 1.985, 11.253], [1.217, 5.8, 11.253], [-2.202, 4.094, 11.253], [2.21, 4.098, 7.789], [3.429, 1.98, 8.388], [3.429, 1.98, 10.667], [3.429, 1.98, 16.401], [0.0, 0.0, 16.386], [2.444, 3.954, 14.668], [5.631, 1.846, 14.668], [4.414, 3.963, 18.132], [1.219, 1.841, 18.132], [4.654, 0.135, 18.132], [2.212, 0.14, 14.668], [0.0, 3.96, 15.254], [0.0, 3.96, 17.533]], "layer": [0, 0, 0, 0, 0, 0, 0, 0, 0, 0, 1, 1, 1, 1, 1, 1, 1, 1, 1, 1]}, "run_times": ["r²SCAN+rVV10 relaxation of the lattice in the DFT code, 2 runs (20 atoms): 609 to 759 s each on 16 vCPUs (AMD EPYC, Intel Xeon).", "r²SCAN+rVV10 relaxation, 3 runs (10 to 20 atoms): 37 to 120 s each on 16 vCPUs (AMD EPYC).", "r²SCAN+rVV10 single points, 66 runs (20 atoms): 33 to 418 s each on 16 vCPUs (AMD EPYC, Intel Xeon).", "r²SCAN+rVV10 band edges, 4 runs (10 to 20 atoms): 70 to 443 s each on 16 vCPUs (AMD EPYC, Intel Xeon).", "HSE06 band edges, 2 runs (10 to 20 atoms): 2,453 to 7,125 s each on 16 vCPUs (AMD EPYC, Intel Xeon)."]}